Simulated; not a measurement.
{"formula": "BiCdSe2I", "space_group": "C2/m", "property": "Seebeck coefficient against doping and temperature", "of": {"carriers": "electrons"}, "method": {"name": "Boltzmann equation at a constant relaxation time, on r²SCAN's bands with spin–orbit coupling and without rVV10", "program": "The DFT code and BoltzTraP2 26.3.1", "known_error": "In our only tests with gaps over 1 eV in r²SCAN, on three oxides and TiCoSb, whose gaps reach 2.2 eV, it fell short of all 14 measured coefficients, typically by a third. Our checks add no k-points between the lines that a note describes, so a value can occasionally be off by several times what they show, above all where many bands cross near an edge, as in a supercell."}, "notes": ["Each mass is that of one parabolic band with as many electrons and the same conductivity or Seebeck coefficient. Those are of the electrons alone, and count the undoped crystal's own among them.", "While one sign of carrier conducts, the coefficient depends on how the relaxation time changes with energy, and not on its length. The second set of values has scattering in proportion to the density of states, which in doped crystals missed measurements by more, nearly always falling short, and sometimes had the wrong sign.", "The highest power factor is sought among the dopings of 10¹⁷ to 10²¹ per cm³ that give the coefficient the carriers' own sign, and leave the Fermi level within 0.5 eV of the gap.", "Doping only moves the Fermi level in the static crystal's bands, which is crude at 10²¹ per cm³. Phonon drag and polarons are left out, and whether the crystal can be so doped or so heated isn't calculated.", "The remaining notes are on the crystal's structure and ground state.", "Without spin–orbit coupling, the gap in r²SCAN+rVV10 of a compound of Pb, Bi or Po can be far wider than the real one, as it is in PbTe and Bi₂Te₃.", "With spin–orbit coupling a gap in r²SCAN+rVV10 is usually too narrow, so it needn't be nearer the real one than the gap without."], "caution": "Some of these results are doubtful; see the notes after them.", "values": {"net_doping_per_cm3": [1e+18, 1e+19, 1e+20, 1e+21], "seebeck_coefficient_microvolt_per_K": {"300 K": [-527, -333, -161, -13], "600 K": [-614, -416, -222, -32], "900 K": [-637, -449, -251, -55]}, "seebeck_coefficient_with_scattering_by_density_of_states_microvolt_per_K": {"300 K": [-429, -236, -91, -23], "600 K": [-558, -362, -182, -34], "900 K": [-612, -419, -228, -44]}, "seebeck_coefficient_by_axis_microvolt_per_K": {"best conducting": {"300 K": [-540, -346, -173, -15], "600 K": [-626, -428, -232, -34], "900 K": [-650, -457, -259, -54]}, "second": {"300 K": [-484, -292, -126, 49], "600 K": [-568, -370, -172, 11], "900 K": [-573, -405, -207, -69]}, "third": {"300 K": [-495, -298, -103, 23], "600 K": [-548, -350, -151, -3], "900 K": [-538, -390, -192, -59]}}, "conductivity_over_relaxation_time_1e18_per_ohm_m_s": {"300 K": [0.049, 0.48, 4.2, 23], "600 K": [0.036, 0.36, 3.4, 21], "900 K": [0.03, 0.3, 2.9, 19]}, "conductivity_over_relaxation_time_by_axis_1e18_per_ohm_m_s": {"best conducting": {"300 K": [0.11, 1.1, 10, 66], "600 K": [0.09, 0.89, 8.6, 60], "900 K": [0.078, 0.77, 7.5, 53]}, "second": {"300 K": [0.021, 0.2, 1.5, 1.9], "600 K": [0.011, 0.11, 0.93, 2.2], "900 K": [0.0074, 0.071, 0.64, 2.5]}, "third": {"300 K": [0.018, 0.17, 1.2, 0.98], "600 K": [0.0086, 0.084, 0.68, 1.3], "900 K": [0.0054, 0.051, 0.44, 1.5]}}, "undoped_seebeck_coefficient_microvolt_per_K": {"600 K": -364, "900 K": -226}, "undoped_seebeck_coefficient_with_scattering_by_density_of_states_microvolt_per_K": {"600 K": -650, "900 K": -550}, "undoped_seebeck_coefficient_by_axis_microvolt_per_K": {"best conducting": {"600 K": -684, "900 K": -476}, "second": {"600 K": 494, "900 K": 486}, "third": {"600 K": 226, "900 K": 317}}, "undoped_conductivity_over_relaxation_time_1e18_per_ohm_m_s": {"600 K": 4.1e-05, "900 K": 0.0047}, "undoped_conductivity_over_relaxation_time_by_axis_1e18_per_ohm_m_s": {"best conducting": {"600 K": 8.6e-05, "900 K": 0.01}, "second": {"600 K": 2e-05, "900 K": 0.0022}, "third": {"600 K": 1.8e-05, "900 K": 0.0018}}, "undoped_carriers_of_each_sign_per_cm3": {"600 K": 750000000000000.0, "900 K": 1e+17}, "fermi_level_above_the_conduction_band_bottom_eV": {"300 K": [-0.09, -0.03, 0.05, 0.23], "600 K": [-0.25, -0.13, 0.0, 0.23], "900 K": [-0.42, -0.24, -0.06, 0.22]}, "conductivity_mass_in_electron_masses": {"300 K": [0.57, 0.58, 0.66, 1.2], "600 K": [0.77, 0.78, 0.83, 1.3], "900 K": [0.94, 0.95, 0.99, 1.5]}, "seebeck_mass_in_electron_masses": {"300 K": [1.3, 1.3, 1.5, 0.42], "600 K": [1.3, 1.3, 1.2, 0.53], "900 K": [1.1, 1.1, 1.1, 0.62]}, "highest_power_factor_over_relaxation_time_1e10_W_per_m_K2_s": {"300 K": 11, "600 K": 18, "900 K": 20}, "doping_at_that_power_factor_per_cm3": {"300 K": 1e+20, "600 K": 2e+20, "900 K": 2e+20}, "seebeck_coefficient_at_that_power_factor_microvolt_per_K": {"300 K": -153, "600 K": -180, "900 K": -189}, "gap_of_these_bands_eV": 1.27}, "structure": {"cell": {"a": 13.636, "b": 4.193, "c": 10.19, "beta": 91.44}, "sites": [["Bi", "4i", 0.2846, 0, 0.1874], ["Cd", "2a", 0, 0, 0], ["Cd", "2c", 0, 0, 0.5], ["Se", "4i", 0.0795, 0, 0.7582], ["Se", "4i", 0.3578, 0, 0.9419], ["I", "4i", 0.3602, 0, 0.5754]], "relaxed_in": "r²SCAN+rVV10", "starting_structure": "a calculated one from the Materials Project"}, "ground_state": {"method": "r²SCAN+rVV10", "program": "dft", "energy_above_hull_meV_per_atom": 3, "magnetic_order": "none"}, "notes_on_the_results": {"notes": ["The undoped crystal's own electrons and holes change the coefficient by 10 μV/K or more up to 10¹⁸ per cm³ at 900 K, and the second set's often at heavier doping and lower temperature too. Those values hang on the gap, and on giving electrons and holes the same relaxation time. r²SCAN usually makes a gap too narrow. HSE06 gives these bands a gap of 1.58 eV.", "The bands have a gap of 1.27 eV, against a gap of 1.70 eV without spin–orbit coupling.", "Within 0.3 eV of their bottom, the conduction bands have minima at a point near k = (0.6, 0, −0.06) (2 valleys) and at a point near k = (0.4, 0, 0.47) (2 valleys, 0.04 eV higher). Here k is in the reciprocal axes of the conventional cell. Valleys with a barrier of under 15 meV between them count as one. Where two bands cross, the interpolation can make the crossing look like a valley.", "The sums count the calculated bands' states within 1.2 eV of the band edges, with BoltzTraP2's limit on the Fermi function's argument (fd._FD_XMAX) set to 60. For the second set, our script finds the mean squared velocity at each energy in bins of 0.005 meV, on up to eight randomly shifted k-meshes.", "BoltzTraP2 interpolated the bands from 1,000 k-points that symmetry leaves distinct, and misses further points near the edges by about 1 meV. The crystal's lattice planes lie up to 10.2 Å apart, so each k-point near a band edge was put on a line of 12 across the zone, at right angles to those planes. As a check, the sums were repeated with lines of half as many, and with a Fourier series that is smoother from one line to the next, each time with other random shifts. That changes the given tables of Seebeck coefficients and conductivities by 2% or less, with a coefficient's size taken as at least 86 μV/K and at most 500.", "The undoped values hang on the gap, and the coefficient above all on the assumption that electrons and holes have the same relaxation time. At 600 K they hold only for a perfect crystal, since a real one's defects can outnumber so few carriers. At 300 K so few carriers cross the gap that they aren't given.", "The values without an axis are for grains of all orientations side by side. In so low a symmetry the axes are the conductivity's principal ones, which are found anew at each doping and temperature. It can conduct under 5% as well along the second and along the third as it does at best, so the coefficient there is of little use, and a few carriers of the other sign can set it."]}, "run_times": {"this_property": ["r²SCAN single point, 2 runs (10 atoms): 11 s (40 k-points) and 20 s (144 k-points) on 4 vCPUs (AMD EPYC).", "r²SCAN single point with band energies (10 atoms, 40 k-points, bands at 78 k-points): 12 s on 16 vCPUs (AMD EPYC).", "r²SCAN single point with band energies, 2 runs (10 atoms, 40 k-points): 15 s (bands at 10 k-points) and 30 s (bands at 51 k-points) on 4 vCPUs (AMD EPYC).", "r²SCAN+SOC single point with band energies, 4 runs (10 atoms, 40 k-points): from 25 s (bands at 43 k-points) to 74 s (bands at 227 k-points) on 16 vCPUs (AMD EPYC), summing to 3.3 min.", "r²SCAN+SOC single point with band energies, 3 runs (10 atoms, 40 k-points): from 87 s (bands at 169 k-points) to 2.1 min (bands at 170 k-points) on 16 vCPUs (Intel Xeon), summing to 5.5 min.", "BoltzTraP2, band interpolation and Boltzmann transport, 3 runs (10 atoms, 10 bands): from 16 s (715 irreducible k-points) to 20 s (1,000 irreducible k-points) on 4 vCPUs (AMD EPYC), summing to 53 s.", "BoltzTraP2, band interpolation and search for valleys (10 atoms, 10 bands, 497 irreducible k-points): 4 s on 4 vCPUs (AMD EPYC).", "Together these used 2.5 vCPU-hours."]}}